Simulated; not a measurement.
{"formula": "K4VCl6", "space_group": "P4/mnc", "property": "refractive index and optical absorption", "method": {"name": "r²SCAN+U+rVV10 by independent particles, moved to HSE06's gap, without excitons, local fields, phonons or spin–orbit coupling", "program": "dft", "known_error": "We have no test on magnets, and in our tests on 54 other crystals with direct gaps over 1.2 eV, it missed the refractive index measured below the gap by 3% on average."}, "notes": ["In a magnet one shift for all transitions is crude, and those within an ion's own shell, which colour many such crystals, are missing.", "The onsets share the error of HSE06's gap. In our tests on 44 magnetic insulators of 3d metals, HSE06 missed the measured gap, mostly an edge of absorption, by 0.7 eV on average, and was usually too wide.", "The remaining notes are on the crystal's structure and ground state.", "In our tests on five chlorides and bromides, the gap in r²SCAN with a U was up to 1.5 eV too narrow.", "r²SCAN+U+rVV10 can choose the wrong magnetic order, or give one to a crystal that really has none."], "caution": "Some of these results are doubtful; see the notes after them.", "structure": {"cell": {"a": 8.233, "c": 8.712}, "sites": [["K", "8g", 0.1627, 0.6627, 0.25], ["V", "2a", 0, 0, 0], ["Cl", "4e", 0, 0, 0.2845], ["Cl", "8h", 0.1021, 0.2944, 0]], "relaxed_in": "r²SCAN+U+rVV10 (U = 1 eV on V)", "starting_structure": "a calculated one from the Alexandria database"}, "values": {"refractive_index_at_long_wavelengths": 1.64, "electronic_permittivity": 2.68, "refractive_index_at_589_nm": 1.66, "refractive_index_at_589_nm_by_polarisation": {"across c": 1.65, "along c": 1.66}, "birefringence_at_long_wavelengths": 0.006, "birefringence_at_589_nm": 0.006, "abbe_number": 47, "onset_of_direct_absorption_at_1_per_μm_eV": 4.46, "onset_above_band_gap_eV": 0.13, "onset_of_direct_absorption_at_10_per_μm_eV": 6.72, "direct_absorption_at_589_nm_per_μm": 0, "efficiency_of_an_ideal_solar_cell_0.5_μm_thick_by_direct_absorption_percent": 0.0}, "ground_state": {"method": "r²SCAN+U+rVV10", "program": "dft", "energy_above_hull_meV_per_atom": 26, "magnetic_order": "antiferromagnetic", "kind_of_order_is_decided_in_this_method": false}, "notes_on_the_results": {"notes": ["Every transition is moved up by 0.94 eV, which makes the least direct gap 4.33 eV, as in HSE06. That is also its band gap, to within 0.02 eV.", "The transition across r²SCAN+U+rVV10's least direct gap, at Γ, is forbidden or nearly so: its Kane energy 2|p|²/m is under 0.01 eV. The first transition at that point whose mean Kane energy is 1 eV or more lies 2.42 eV higher.", "Some polarisation reaches 1 per μm at 4.45 eV, but from 4.52 to 5.35 eV none does, and only at 5.39 eV do they all. By axis, it is first reached at 4.45 eV across c and 5.35 eV along c. In between, the strongest absorption falls back to 0.02 per μm, at 4.84 eV.", "Up to 11 eV, the mean ε₂, smoothed by 0.1 eV, has peaks of 1.3 at 6.9 eV, 3.0 at 7.9 eV and 3.6 at 10.7 eV.", "A weaker band lies below the main absorption, and the onset at 1 per μm may be either's.", "The remaining notes are on the crystal's structure and ground state.", "The crystal lies 26 meV per atom above another structure of this formula, one built by analogy with a form of K₄MnBr₆, in space group R-3c.", "The magnetic order is undecided, since the lowest states are too close to rank with confidence. The spins lie 7.3 Å or more apart and hardly couple, so they would be paramagnetic at all but the lowest temperatures.", "The gap depends on the order: in r²SCAN+U+rVV10 and on the same k-points, another state, with a net moment of 3.0 μB per formula unit, has a gap that is 0.07 eV narrower."]}, "run_times": {"this_property": ["HSE06 single point with band energies (22 atoms, 3×3×3 k-mesh, bands at 5 k-points, spin-polarised): 58 s on 16 vCPUs (Intel Xeon).", "r²SCAN+U+rVV10 single point with independent-particle optics (22 atoms, 5×5×5 k-mesh, 207 bands, k·p interpolation between the k-points, spin-polarised): 1.8 min on 16 vCPUs (Intel Xeon).", "r²SCAN+U+rVV10 single point with independent-particle optics (22 atoms, 5×5×5 k-mesh, 1 k-point for the optics, 56 empty bands, spin-polarised): 56 s on 16 vCPUs (Intel Xeon).", "Together these used 58 vCPU-minutes."]}}